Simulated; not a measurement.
{"formula": "KNaS2O7", "space_group": "P-1", "property": "Seebeck coefficient against doping and temperature", "of": {"carriers": "electrons"}, "method": {"name": "Boltzmann equation at a constant relaxation time, on r²SCAN's bands with spin–orbit coupling", "program": "The DFT code and BoltzTraP2 26.3.1", "known_error": "In our only tests with gaps over 1 eV in r²SCAN, on three oxides and TiCoSb, whose gaps reach 2.2 eV, it fell short of all 14 measured coefficients, typically by a third."}, "notes": ["BoltzTraP2 interpolated the bands from 157 k-points that symmetry leaves distinct, and misses further points near the edges by about 1 meV.", "Each mass is that of one parabolic band with as many electrons and the same conductivity or Seebeck coefficient.", "The values without an axis are for grains of all orientations side by side. In so low a symmetry the axes are the conductivity's principal ones, which are found anew at each doping and temperature.", "While one sign of carrier conducts, the coefficient depends on how the relaxation time changes with energy, and not on its length. The second set of values has scattering in proportion to the density of states, which in doped crystals missed measurements by more, nearly always falling short, and sometimes had the wrong sign.", "The highest power factor is sought among the dopings of 10¹⁷ to 10²¹ per cm³ that give the coefficient the carriers' own sign, and leave the Fermi level within 0.5 eV of the gap.", "Doping only moves the Fermi level in the static crystal's bands, which is crude at 10²¹ per cm³. Phonon drag and polarons are left out, and whether the crystal can be so doped or so heated isn't calculated.", "The remaining notes are on the crystal's structure and ground state.", "The gap in r²SCAN is typically 20 to 30% too narrow, by our tests."], "caution": "Some of these results are doubtful; see the notes after them.", "values": {"net_doping_per_cm3": [1e+18, 1e+19, 1e+20, 1e+21], "seebeck_coefficient_microvolt_per_K": {"300 K": [-425, -233, -80, null], "600 K": [-516, -320, -141, null], "900 K": [-569, -372, -185, null]}, "seebeck_coefficient_with_scattering_by_density_of_states_microvolt_per_K": {"300 K": [-375, -188, -52, null], "600 K": [-466, -271, -101, null], "900 K": [-518, -321, -139, null]}, "seebeck_coefficient_by_axis_microvolt_per_K": {"best conducting": {"300 K": [-425, -233, -80, null], "600 K": [-517, -321, -143, null], "900 K": [-572, -374, -188, null]}, "second": {"300 K": [-425, -232, -79, null], "600 K": [-515, -318, -139, null], "900 K": [-567, -370, -182, null]}, "third": {"300 K": [-425, -232, -79, null], "600 K": [-515, -319, -140, null], "900 K": [-568, -371, -184, null]}}, "conductivity_over_relaxation_time_1e18_per_ohm_m_s": {"300 K": [0.047, 0.47, 4.5, null], "600 K": [0.046, 0.46, 4.4, null], "900 K": [0.044, 0.44, 4.3, null]}, "conductivity_over_relaxation_time_by_axis_1e18_per_ohm_m_s": {"best conducting": {"300 K": [0.056, 0.56, 5.4, null], "600 K": [0.055, 0.55, 5.3, null], "900 K": [0.053, 0.53, 5.2, null]}, "second": {"300 K": [0.044, 0.43, 4.2, null], "600 K": [0.042, 0.42, 4.1, null], "900 K": [0.04, 0.4, 3.9, null]}, "third": {"300 K": [0.042, 0.42, 4.0, null], "600 K": [0.041, 0.41, 3.9, null], "900 K": [0.039, 0.39, 3.8, null]}}, "fermi_level_above_the_conduction_band_bottom_eV": {"300 K": [-0.06, 0.0, 0.13, null], "600 K": [-0.18, -0.06, 0.11, null], "900 K": [-0.32, -0.14, 0.08, null]}, "conductivity_mass_in_electron_masses": {"300 K": [0.59, 0.6, 0.62, null], "600 K": [0.61, 0.62, 0.63, null], "900 K": [0.64, 0.64, 0.65, null]}, "seebeck_mass_in_electron_masses": {"300 K": [0.59, 0.59, 0.6, null], "600 K": [0.59, 0.59, 0.6, null], "900 K": [0.6, 0.6, 0.6, null]}, "highest_power_factor_over_relaxation_time_1e10_W_per_m_K2_s": {"300 K": 3.2, "600 K": 8.8, "900 K": 16}, "doping_at_that_power_factor_per_cm3": {"300 K": 4e+19, "600 K": 1e+20, "900 K": 2e+20}, "seebeck_coefficient_at_that_power_factor_microvolt_per_K": {"300 K": -129, "600 K": -136, "900 K": -139}, "gap_of_these_bands_eV": 6.29}, "structure": {"cell": {"a": 5.887, "b": 7.161, "c": 7.41, "alpha": 100.98, "beta": 90.63, "gamma": 95.45}, "sites": [["K", "2i", 0.2179, 0.2778, 0.4333], ["Na", "2i", 0.1952, 0.1516, 0.9003], ["S", "2i", 0.2808, 0.671, 0.9039], ["S", "2i", 0.2982, 0.7787, 0.3067], ["O", "2i", 0.1087, 0.8953, 0.3085], ["O", "2i", 0.1073, 0.8019, 0.8943], ["O", "2i", 0.2266, 0.4815, 0.7964], ["O", "2i", 0.2804, 0.6544, 0.4394], ["O", "2i", 0.2682, 0.6217, 0.1126], ["O", "2i", 0.4804, 0.1154, 0.6952], ["O", "2i", 0.4898, 0.2436, 0.1134]], "relaxed_in": "r²SCAN", "starting_structure": "a calculated one from the Materials Project"}, "ground_state": {"method": "r²SCAN", "program": "dft", "energy_above_hull_meV_per_atom": 0, "magnetic_order": "none"}, "notes_on_the_results": {"notes": ["The bands have a gap of 6.29 eV, against a gap of 6.29 eV without spin–orbit coupling.", "Within 0.3 eV of their bottom, the conduction bands have minima at Γ (one valley).", "A null Seebeck coefficient at one doping is where the Fermi level would lie over 0.5 eV beyond the gap, which wasn't calculated."]}, "run_times": {"this_property": ["r²SCAN+SOC single point with band energies, 3 runs (22 atoms, 36 k-points): from 23 s (bands at 20 k-points) to 54 s (bands at 103 k-points) on 16 vCPUs (AMD EPYC), summing to 2.0 min.", "BoltzTraP2, band interpolation and Boltzmann transport (22 atoms, 13 bands, 157 irreducible k-points): 8 s on 4 vCPUs (Intel Xeon).", "BoltzTraP2, band interpolation and search for valleys (22 atoms, 13 bands, 157 irreducible k-points): 4 s on 4 vCPUs (Intel Xeon).", "Together these used 34 vCPU-minutes."]}}